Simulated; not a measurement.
{"formula": "BiS", "space_group": "P-3m1", "property": "orbital make-up of the electronic states", "method": {"name": "r²SCAN+rVV10, with Löwdin's projections of the states", "program": "our DFT code", "known_error": "In our tests on 61 crystals, our DFT code and VASP agreed within 0.05 eV on a centre and 1 point on a share nine times in ten, but another choice of orbitals often changes a share by 10 to 60% of itself, and typically moves a centre by 0.1 eV, or by 0.3 for an early metal's d and 0.7 for a metal's p."}, "notes": ["Our DFT code projects the states on free atoms' orbitals, made orthogonal by Löwdin's method, and our own script averages over energy, so counts and shares are approximate.", "A shell's centre is the mean energy of the middle 80% of its filled states, over all its element's atoms, and its marks are the means around their 10% and 90% points. Its count includes its share of the bonds, so a formally empty shell has one too.", "Energies are from the Fermi level, and states are counted down to −17 eV. A shell may have gaps between its marks, so its centre is a mean and needn't be a level. Weight in a distant band can pull a mark far out, and the centre too.", "Densities of states are of both spins, and are converged to about 5%, except beside narrow peaks and in dips. Those at the Fermi level are averaged over about 0.1 eV, so beside a steep edge they take in its tail.", "The rest of the states lies in shells that aren't named, such as most elements' outer s, or in no orbital, as between the atoms.", "These states are calculated without spin–orbit coupling, which would split Bi 6p."], "caution": "The crystal's structure or ground state is in some doubt; see the notes after the results.", "values": {"filled_shells": {"Bi 6s": {"electrons_per_atom": 1.9, "centre_eV": -11.09, "lower_mark_eV": -14.4, "upper_mark_eV": -5.0}, "Bi 6p": {"electrons_per_atom": 2.5, "centre_eV": null, "lower_mark_eV": null, "upper_mark_eV": -1.2}, "S 3p": {"electrons_per_atom": 4.6, "centre_eV": -3.68, "lower_mark_eV": -6.4, "upper_mark_eV": -2.0}}, "states_at_the_fermi_level_per_eV_per_atom": 0.086, "mean_states_per_eV_per_atom_in_ranges_from_the_fermi_level": {"−1.5 to 0 eV": 0.16, "−0.3 to 0 eV": 0.063, "0 to 0.3 eV": 0.097, "0 to 1.5 eV": 0.41}, "shares_at_the_fermi_level_percent": {"Bi 6p": 77, "S 3p": 10, "Bi 6s": 3, "the rest": 10}, "states_at_the_fermi_level_per_eV_per_atom_of_its_element": {"Bi 6s": 0.005, "Bi 6p": 0.13, "S 3p": 0.017}}, "structure": {"cell": {"a": 4.095, "c": 22.812}, "sites": [["Bi", "2c", 0, 0, 0.12], ["Bi", "2d", "1/3", "2/3", 0.2787], ["Bi", "2d", "1/3", "2/3", 0.5402], ["S", "2c", 0, 0, 0.3411], ["S", "2d", "1/3", "2/3", 0.0598], ["S", "2d", "1/3", "2/3", 0.7992]], "relaxed_in": "r²SCAN+rVV10", "starting_structure": "a calculated one from the Alexandria database"}, "ground_state": {"method": "r²SCAN+rVV10", "program": "our DFT code", "energy_above_hull_meV_per_atom": 40, "magnetic_order": "none"}, "notes_on_the_results": {"notes": ["Part of Bi 6p lies far down, among the s bands, which pull its lower mark down to −11.1 eV, and can pull its centre too, which comes out at −4.20 eV, so neither is given as a value.", "Within 1.5 eV of the Fermi level the density of states, per eV and atom and averaged over about 0.1 eV, is highest (0.78) at the upper end of that range. Within 1.5 eV of the Fermi level it is lowest (0.052) at −0.20 eV.", "The remaining notes are on the crystal's structure and ground state.", "Learned potentials relaxed some other structures of this formula and put them higher, and DFT didn't calculate them, so one may still be lower."]}, "run_times": {"this_property": ["Our DFT code, r²SCAN+rVV10 single point with density of states (12 atoms, 300 k-points, 1,083-point k-mesh for the density of states): 26 s on 16 vCPUs (AMD EPYC)."]}}